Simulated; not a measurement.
{"formula": "C10H8N14Zn", "space_group": "P-1", "property": "band gap under pressure", "method": {"name": "r²SCAN+rVV10, from cells of slightly less and more volume with the shape and atoms relaxed, at 0 K", "program": "dft", "known_error": "In our tests of r²SCAN on nine mostly stiff crystals without moments, the gap's dE/d ln V was on average 1.0 eV from the measured one and its dE/dP 7 meV per GPa, though a soft crystal's error per GPa can be many times that."}, "notes": ["Its molecules, chains or layers are only weakly bound to one another, so the modulus, and any slope per GPa, is rough.", "The remaining notes are on the crystal's structure and ground state.", "r²SCAN makes azides too stable beside N₂. So an azide can seem stable though the real one would release energy by giving off N₂.", "The gap in r²SCAN+rVV10 is typically 20 to 30% too narrow, by our tests."], "caution": "Some of these results are doubtful; see the notes after them.", "structure": {"cell": {"a": 8.083, "b": 8.125, "c": 11.707, "alpha": 109.82, "beta": 90.24, "gamma": 99.67}, "sites": [["Zn", "2i", 0.2007, 0.0178, 0.4808], ["C", "2i", 0.1561, 0.0573, 0.1217], ["C", "2i", 0.1666, 0.0018, 0.2202], ["C", "2i", 0.1698, 0.2388, 0.1427], ["C", "2i", 0.1951, 0.3576, 0.2627], ["C", "2i", 0.2036, 0.2883, 0.3549], ["C", "2i", 0.2583, 0.7466, 0.5963], ["C", "2i", 0.2909, 0.0285, 0.7372], ["C", "2i", 0.3177, 0.6792, 0.6787], ["C", "2i", 0.3505, 0.9744, 0.8268], ["C", "2i", 0.3649, 0.7966, 0.797], ["N", "2i", 0.026, 0.1765, 0.5803], ["N", "2i", 0.0559, 0.2924, 0.6773], ["N", "2i", 0.0852, 0.4051, 0.7705], ["N", "2i", 0.1599, 0.2882, 0.0397], ["N", "2i", 0.1734, 0.4476, 0.0534], ["N", "2i", 0.1847, 0.5855, 0.0492], ["N", "2i", 0.1892, 0.1143, 0.3354], ["N", "2i", 0.2465, 0.918, 0.6231], ["N", "2i", 0.3466, 0.8274, 0.3639], ["N", "2i", 0.4089, 0.2387, 0.5658], ["N", "2i", 0.4279, 0.7479, 0.8901], ["N", "2i", 0.4419, 0.5919, 0.8681], ["N", "2i", 0.464, 0.4561, 0.8632], ["N", "2i", 0.469, 0.7959, 0.3998], ["H", "2i", 0.1386, 0.9615, 0.0302], ["H", "2i", 0.1586, 0.8623, 0.2069], ["H", "2i", 0.208, 0.5, 0.2833], ["H", "2i", 0.2235, 0.3741, 0.4494], ["H", "2i", 0.2189, 0.662, 0.5034], ["H", "2i", 0.2805, 0.1662, 0.7567], ["H", "2i", 0.3288, 0.5402, 0.6515], ["H", "2i", 0.388, 0.0683, 0.9174]], "relaxed_in": "r²SCAN+rVV10", "starting_structure": "a measured one from the Crystallography Open Database"}, "values": {"gap_slope_with_pressure_meV_per_GPa": 20.3, "gap_slope_with_log_volume_eV": -0.31, "least_direct_gap_slope_with_log_volume_eV": null, "hydrostatic_bulk_modulus_GPa": 15.4}, "ground_state": {"method": "r²SCAN+rVV10", "program": "dft", "energy_above_hull_meV_per_atom": 377, "band_gap_eV": 2.75, "magnetic_order": "none"}, "notes_on_the_results": {"notes": ["With 2% less and more volume (steps of 0.02 in ln V), and the shape and atoms relaxed, the pressure changes by +0.33 and −0.28 GPa, which is a bulk modulus of 15.4 GPa. Each 1% of volume changes a by 0.29%, b by 0.30% and c by 0.30%, and the angles too.", "The r²SCAN+rVV10 gap changes by +5 meV when squeezed and by −7 meV when stretched, so dE/d ln V is −0.31 eV and dE/dP is 20.3 meV per GPa.", "The least direct gap changes by +9 meV when squeezed and by −17 meV when stretched. Those make no single slope. The squeezed side alone gives a dE/d ln V of −0.45 eV and the stretched side −0.86, and neither counts as a result.", "A slope of under 1 eV in the volume is within the method's error, so even its sign is unsure."]}, "run_times": {"this_property": ["r²SCAN+rVV10 relaxation in a fixed cell, 11 runs (66 atoms, 72 k-points): from 47 s (5 steps) to 4.2 min (9 steps) on 16 vCPUs, summing to 20 min.", "r²SCAN+rVV10 single point with band energies, 3 runs (66 atoms, 18 k-points, bands at 38 k-points): 16 to 40 s each on 16 vCPUs, summing to 80 s.", "Together these used 5.6 vCPU-hours."]}}